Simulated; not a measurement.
{"formula": "CaMgGe2O6", "space_group": "C2/c", "property": "Seebeck coefficient against doping and temperature", "of": {"carriers": "electrons"}, "method": {"name": "Boltzmann equation at a constant relaxation time, on HSE06's bands with spin–orbit coupling, as our own script fitted them to its levels and r²SCAN's", "program": "The DFT code and BoltzTraP2 26.3.1"}, "notes": ["BoltzTraP2 interpolated the bands from 196 k-points that symmetry leaves distinct, and misses further points near the edges by about 2 meV.", "Each mass is that of one parabolic band with as many electrons and the same conductivity or Seebeck coefficient.", "The values without an axis are for grains of all orientations side by side. In so low a symmetry the axes are the conductivity's principal ones, which are found anew at each doping and temperature.", "While one sign of carrier conducts, the coefficient depends on how the relaxation time changes with energy, and not on its length. The second set of values has scattering in proportion to the density of states, which in doped crystals missed measurements by more, nearly always falling short, and sometimes had the wrong sign.", "The highest power factor is sought among the dopings of 10¹⁷ to 10²¹ per cm³ that give the coefficient the carriers' own sign, and leave the Fermi level within 0.5 eV of the gap.", "Doping only moves the Fermi level in the static crystal's bands, which is crude at 10²¹ per cm³. Phonon drag and polarons are left out, and whether the crystal can be so doped or so heated isn't calculated.", "The remaining notes are on the crystal's structure and ground state.", "The gap in r²SCAN is typically 20 to 30% too narrow, by our tests."], "caution": "Some of these results are doubtful; see the notes after them.", "structure": {"cell": {"a": 10.124, "b": 8.95, "c": 5.432, "beta": 105.28}, "sites": [["Ca", "4e", 0, 0.1949, 0.25], ["Mg", "4e", 0, 0.5886, 0.25], ["Ge", "8f", 0.2156, 0.0991, 0.7727], ["O", "8f", 0.1081, 0.4089, 0.1333], ["O", "8f", 0.1355, 0.2633, 0.6591], ["O", "8f", 0.1411, 0.0286, 0.0144]], "relaxed_in": "r²SCAN", "starting_structure": "a calculated one from the Materials Cloud three-dimensional crystals database, as copied in the data set Massive Atomic Diversity"}, "values": {"net_doping_per_cm3": [1e+18, 1e+19, 1e+20, 1e+21], "seebeck_coefficient_microvolt_per_K": {"300 K": [-375, -187, -56, null], "600 K": [-465, -271, -105, null], "900 K": [-519, -323, -144, null]}, "seebeck_coefficient_with_scattering_by_density_of_states_microvolt_per_K": {"300 K": [-325, -146, -34, null], "600 K": [-416, -224, -70, null], "900 K": [-468, -273, -101, null]}, "seebeck_coefficient_by_axis_microvolt_per_K": {"best conducting": {"300 K": [-375, -188, -56, null], "600 K": [-466, -271, -106, null], "900 K": [-520, -324, -145, null]}, "second": {"300 K": [-375, -187, -56, null], "600 K": [-465, -270, -104, null], "900 K": [-518, -322, -143, null]}, "third": {"300 K": [-375, -187, -56, null], "600 K": [-465, -271, -105, null], "900 K": [-519, -322, -144, null]}}, "conductivity_over_relaxation_time_1e18_per_ohm_m_s": {"300 K": [0.069, 0.69, 6.5, null], "600 K": [0.067, 0.67, 6.4, null], "900 K": [0.065, 0.65, 6.2, null]}, "conductivity_over_relaxation_time_by_axis_1e18_per_ohm_m_s": {"best conducting": {"300 K": [0.073, 0.72, 6.8, null], "600 K": [0.07, 0.7, 6.7, null], "900 K": [0.069, 0.68, 6.6, null]}, "second": {"300 K": [0.07, 0.7, 6.5, null], "600 K": [0.068, 0.68, 6.4, null], "900 K": [0.066, 0.65, 6.3, null]}, "third": {"300 K": [0.066, 0.65, 6.1, null], "600 K": [0.064, 0.63, 6.0, null], "900 K": [0.062, 0.61, 5.9, null]}}, "fermi_level_above_the_conduction_band_bottom_eV": {"300 K": [-0.05, 0.03, 0.19, null], "600 K": [-0.15, -0.02, 0.17, null], "900 K": [-0.27, -0.09, 0.15, null]}, "conductivity_mass_in_electron_masses": {"300 K": [0.41, 0.41, 0.43, null], "600 K": [0.42, 0.42, 0.44, null], "900 K": [0.43, 0.43, 0.45, null]}, "seebeck_mass_in_electron_masses": {"300 K": [0.4, 0.4, 0.41, null], "600 K": [0.4, 0.4, 0.41, null], "900 K": [0.41, 0.41, 0.41, null]}, "highest_power_factor_over_relaxation_time_1e10_W_per_m_K2_s": {"300 K": 2.6, "600 K": 7.2, "900 K": 13}, "doping_at_that_power_factor_per_cm3": {"300 K": 2e+19, "600 K": 6e+19, "900 K": 1e+20}, "seebeck_coefficient_at_that_power_factor_microvolt_per_K": {"300 K": -131, "600 K": -135, "900 K": -136}, "gap_of_these_bands_eV": 5.17}, "ground_state": {"method": "r²SCAN", "program": "dft", "energy_above_hull_meV_per_atom": 0, "magnetic_order": "none"}, "notes_on_the_results": {"notes": ["The bands are r²SCAN's, corrected by a fit to HSE06's own levels at 38 k-points. Near the edges the fit misses a point that is left out of it by about 3 meV, on average.", "The bands have a gap of 5.17 eV, against a gap of 4.06 eV in r²SCAN with spin–orbit coupling.", "Within 0.3 eV of their bottom, the conduction bands have minima at Γ (one valley).", "A null Seebeck coefficient at one doping is where the Fermi level would lie over 0.5 eV beyond the gap, which wasn't calculated."], "on_the_method": {"known_error": "In our only tests with gaps over 1 eV in r²SCAN, on three oxides and TiCoSb, whose gaps reach 2.2 eV, it fell short of all 14 measured coefficients, typically by a third."}}, "run_times": {"this_property": ["r²SCAN+SOC single point with band energies, 5 runs (20 atoms, 48 k-points): from 16 s (bands at 8 k-points) to 49 s (bands at 68 k-points) on 16 vCPUs (AMD EPYC), summing to 2.9 min.", "Gaussian-process model of a hybrid's correction to the bands, 3 runs: 1 to 2 s each on 4 vCPUs (AMD EPYC), summing to 5 s.", "HSE06+SOC single point with band energies, 3 runs (20 atoms, 18 k-points, light settings): from 2.7 min to 3.1 min (both of those: bands at 9 k-points) on 16 vCPUs (AMD EPYC), summing to 8.8 min.", "BoltzTraP2, band interpolation and Boltzmann transport (20 atoms, 12 bands, 196 irreducible k-points): 5 s on 4 vCPUs (AMD EPYC).", "BoltzTraP2, band interpolation and search for valleys (20 atoms, 12 bands, 196 irreducible k-points): 3 s on 4 vCPUs (AMD EPYC).", "Together these used 3.1 vCPU-hours."]}}